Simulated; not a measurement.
{"formula": "Au6InSb", "space_group": "P4/mmm", "property": "relaxed structure and formation energy", "method": {"name": "r²SCAN", "program": "our DFT code", "known_error": "On alloys and other crystals with few anions or none in our tests, it missed measured formation enthalpies by 0.05 eV per atom and volumes by 1.5% on average. Its competing phases and elements may have used any of our builds. Put on one zero, their energies agreed within 0.13 meV per atom in nine of ten, but about one magnetic run in fifty ended in another state."}, "notes": ["A learned potential took the relaxation's first steps, and DFT finished it. No distortion of lower symmetry was looked for, except any that an order of spins or orbitals brings, so the crystal may be unstable against one.", "The values with spin–orbit coupling rest on a further run, with no atom moved. All the others leave it out. In our tests on six compounds, our DFT code and VASP differed by 0.01 eV per atom on average in the coupling's effect on the formation energy.", "The hull is built from a list of measured and predicted phases of these elements, in the same method. Most of those were relaxed by a learned potential and then loosely by DFT, which in a few left the potential's cell as it was.", "In our tests the cohesive energies of 22 transition metals missed by 0.4 eV per atom on average, and a compound carries its elements' errors in proportion.", "The states at the Fermi level are averaged over about 0.1 eV.", "A label such as Au1 counts that element's sites, in the structure's order.", "The formation energy is relative to fcc Au, tetragonal In and rhombohedral Sb."], "values": {"formation_energy_eV_per_atom": 0.002, "energy_above_hull_meV_per_atom": 86, "cohesive_energy_eV_per_atom": 3.18, "band_gap_eV": 0.0, "states_at_fermi_level_per_eV_per_atom": 0.33, "unenhanced_sommerfeld_coefficient_mJ_per_K2_per_mol_of_atoms": 0.79, "density_g_per_cm3": 15.51, "volume_Å3_per_atom": 18.98, "magnetic_order": "none", "formation_energy_with_spin_orbit_eV_per_atom": 0.013, "band_gap_with_spin_orbit_eV": 0.0, "states_at_fermi_level_with_spin_orbit_per_eV_per_atom": 0.36, "dimensions_of_bonding": 3, "is_polar": false, "nearest_neighbours_Å": {"Au–Au": 2.95, "Au–In": 2.95, "Au–Sb": 2.95}, "neighbours": {"Au1": "4 In at 2.95 Å and 8 Au at 2.95 Å [cuboctahedron]", "Au2": "4 Sb at 2.95 Å and 8 Au at 3.08 Å [cuboctahedron]", "Au3": "8 Au (6 at 2.95 and 2 at 3.08 Å), 2 In at 2.95 Å and 2 Sb at 3.08 Å [cuboctahedron]", "In": "12 Au at 2.95 Å [cuboctahedron]", "Sb": "12 Au (4 at 2.95 and 8 at 3.08 Å) [cuboctahedron]"}, "lowest_mixture_of_other_formulas": [{"formula": "Au2InSb", "space_group": "P-6m2", "share_of_atoms": 0.5, "formation_energy_eV_per_atom": -0.167, "structure_is_by_analogy": true}, {"formula": "Au", "share_of_atoms": 0.5}], "energy_above_that_mixture_meV_per_atom": 86}, "structure": {"cell": {"a": 4.175, "c": 8.712}, "sites": [["Au", "1a", 0, 0, 0], ["Au", "1b", 0, 0, 0.5], ["Au", "4i", 0, 0.5, 0.24], ["In", "1c", 0.5, 0.5, 0], ["Sb", "1d", 0.5, 0.5, 0.5]], "relaxed_in": "r²SCAN", "before_relaxation": {"source": "a calculated one from the Alexandria database", "space_group": "P4/mmm", "cell": {"a": 4.273, "c": 8.544}, "sites": [["Au", "1a", 0, 0, 0], ["Au", "1b", 0, 0, 0.5], ["Au", "4i", 0, 0.5, 0.2437], ["In", "1c", 0.5, 0.5, 0], ["Sb", "1d", 0.5, 0.5, 0.5]]}}, "notes_on_the_results": {"notes": ["Another structure of this formula, one from Alexandria in space group I4/mmm, lies 27 meV per atom below the crystal. That structure has a formation energy of −0.025 eV per atom and 19.3 Å³ per atom, and is listed with 8 atoms in its primitive cell. On its own mesh of k-points, that structure's gap is zero in r²SCAN.", "No lower state came from starting with parallel spins."]}, "run_times": {"relaxation_and_ground_state": ["The learned potential PET-MAD, first guess at the structure, which DFT may not use (8 atoms): 13 s on 4 vCPUs (AMD EPYC).", "Our DFT code, r²SCAN single point, 5 runs (8 atoms): from 8 s (196 k-points, light settings) to 17 s (576 k-points) on 4 vCPUs (Intel Xeon), summing to 65 s.", "Our DFT code, r²SCAN relaxation (8 atoms, 294 k-points, 5 steps): 18 s on 4 vCPUs (Intel Xeon).", "Our DFT code, r²SCAN relaxation (8 atoms, 576 k-points, 5 steps): 11 s on 16 vCPUs (Intel Xeon).", "Our DFT code, r²SCAN single point with band energies (8 atoms, 294 k-points, bands at 148 k-points): 22 s on 4 vCPUs (Intel Xeon).", "Our DFT code, r²SCAN single point with density of states (8 atoms, 128 k-points, 1,024-point k-mesh for the density of states): 18 s on 4 vCPUs (Intel Xeon).", "Our DFT code, r²SCAN+SOC single point with density of states (8 atoms, 128 k-points, 1,024-point k-mesh for the density of states): 28 s on 16 vCPUs (Intel Xeon).", "Together these used 19 vCPU-minutes."]}}